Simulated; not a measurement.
{"formula": "NiSn(SO4)2", "space_group": "C2/m", "property": "altermagnetism and spin splitting", "method": {"name": "r²SCAN+U (U = 2.4 eV on Ni)", "program": "dft", "known_error": "Its classing of a given order agreed with a second analysis for all 137 antiferromagnets in our tests, so it is as sure as the calculated order and structure."}, "notes": ["In the calculated order, spins are opposed in half of the Ni–Ni pairs at 4.80 Å and in all at 5.22 Å. The real crystal's pattern can be another.", "The values leave out spin–orbit coupling.", "The remaining notes are on the crystal's structure and ground state.", "In our tests on oxides of divalent Mn or Ni, the gap in r²SCAN with a U was mostly too narrow, by up to 1.8 eV.", "r²SCAN+U can choose the wrong magnetic order, or give one to a crystal that really has none."], "structure": {"cell": {"a": 8.059, "b": 5.218, "c": 7.318, "beta": 93.63}, "sites": [["Ni", "2a", 0, 0, 0], ["Sn", "2c", 0, 0, 0.5], ["S", "4i", 0.3684, 0, 0.2169], ["O", "4i", 0.246, 0, 0.0626], ["O", "4i", 0.2982, 0, 0.3986], ["O", "8j", 0.0235, 0.2671, 0.7923]], "relaxed_in": "r²SCAN+U (U = 2.4 eV on Ni)", "starting_structure": "a calculated one from the Alexandria database"}, "values": {"is_altermagnet": false, "largest_spin_moment_within_a_sphere_μB": 1.74}, "ground_state": {"method": "r²SCAN+U", "program": "dft", "energy_above_hull_meV_per_atom": 47, "magnetic_order": "antiferromagnetic"}, "notes_on_the_results": {"notes": ["It isn't an altermagnet, since a translation takes one spin's atoms to the other's, which makes the two spins' bands the same at every k-point. None of the orders that were searched is one."]}}